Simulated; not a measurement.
{"formula": "RbI", "space_group": "Fm-3m", "property": "a first look at the phonon spectrum and its stability", "method": {"name": "harmonic phonons in a learned potential, starting from the crystal as relaxed in r²SCAN+rVV10", "program": "the learned potential PET-OMAD", "settings": {"potential": "PET-OMAD"}, "run_in": "PET-OMAD", "by_quantity": ["standard entropy: PET-OMAD, harmonic, on a structure that the potential relaxed and DFT didn't, at 298 K", "heat capacity: PET-OMAD, harmonic, at constant volume, on a structure that the potential relaxed and DFT didn't, at 298 K", "highest phonon at Γ without LO–TO splitting: PET-OMAD, harmonic, on a structure that the potential relaxed and DFT didn't"], "in_general": "The potential, and not DFT, relaxes the crystal. Force constants come from moving each atom in a supercell. A potential has no electric fields or spins, so the LO–TO splitting is missing. In PET-MAD, 14 of 217 non-magnetic crystals known at room temperature have imaginary modes, and nine in ten of the stable ones' entropies lie within 8% of measured ones (CRC Handbook; Robie and Hemingway, 1995). The potential gives the forces, and no DFT is run. Our own scripts relax the crystal, and find the force constants and frequencies at the calculated wavevectors. phonopy interpolates, and the scripts sum over its modes."}, "notes": ["Dispersion: every mode's frequency in cm⁻¹ along three lines from Γ, in the reciprocal axes of the conventional cell, up to the wave that doubles the primitive cell. A point with * is interpolated."], "values": {"has_no_imaginary_phonon_by_a_learned_potential": true, "lowest_optical_phonon_at_Γ_(negative_if_imaginary)_by_a_learned_potential_in_cm⁻¹": 69, "highest_phonon_at_Γ_without_the_LO_shift_by_a_learned_potential_in_cm⁻¹": 69, "lowest_phonon_among_the_waves_that_double_the_cell_(negative_if_imaginary)_by_a_learned_potential_in_cm⁻¹": 24, "most_imaginary_phonon_(negative_or_0_if_there_is_none)_by_a_learned_potential_in_cm⁻¹": 0, "top_of_the_phonon_spectrum_by_a_learned_potential_in_cm⁻¹": 92, "mean_phonon_frequency_by_a_learned_potential_in_cm⁻¹": 54, "ratio_of_the_lowest_phonon_gap's_upper_edge_to_its_lower_(1_if_there_is_no_gap)_by_a_learned_potential": 1, "zero-point_energy_by_a_learned_potential_in_meV_per_atom": 10.0, "vibrational_entropy_at_298_K_by_a_learned_potential_in_J/(K·mol_of_atoms)": 60.4, "harmonic_heat_capacity_at_298_K_by_a_learned_potential_in_J/(K·mol_of_atoms)": 24.8}, "structure": {"cell": {"a": 7.303}, "sites": [["Rb", "4a", 0, 0, 0], ["I", "4b", 0.5, 0.5, 0.5]], "relaxed_in": "r²SCAN+rVV10", "starting_structure": "a measured one from the Crystallography Open Database"}, "notes_on_the_results": {"notes": ["Harmonic phonons in the learned potential PET-OMAD, which learned PBEsol, from moving each atom in a supercell at least 20 Å across. The potential itself relaxed the crystal, to 48.69 Å³ per atom, and every value here is for that structure, which DFT didn't relax. The potential has no electric fields, so a polar insulator's LO–TO splitting is missing, and the top of its spectrum may be too low.", "Stability: no mode is imaginary at the wavevectors that were calculated, and the interpolation finds none between them, though it can miss a weak instability to a uniform strain.", "At Γ the optical modes are at 69 (×3) cm⁻¹. The whole spectrum's top is 92 cm⁻¹.", "On the zone's boundary, where a wave doubles the cell, the lowest mode at each point is 24 cm⁻¹ at X and 47 cm⁻¹ at L. The softest has 63% of its kinetic energy on I and 37% on Rb, and moves the atoms mostly across the wavevector.", "The spectrum has no gap wider than 6 cm⁻¹.", "The mean frequency is 54 cm⁻¹. By element it is 60 for Rb and 48 for I. At 298 K the root-mean-square displacement along one axis is 0.205 Å for Rb and 0.206 Å for I.", "The zero-point energy is 10.0 meV per atom, and the vibrational free energy, with it, is −109 meV per atom at 298 K, −328 at 600 K and −679 at 1000 K. At 298 K the entropy is 60.4 and the heat capacity at constant volume 24.8 J/(K·mol of atoms), which is 99% of 3R. These leave out anharmonicity, thermal expansion and any part of the electrons or spins.", "Along (ζ, 0, 0), ζ = 0: 0 (×3), 69 (×3); ζ = 1/4*: 10 (×2), 29, 70 (×2), 76; ζ = 1/2: 17 (×2), 52, 70 (×2), 76; ζ = 3/4*: 22 (×2), 54, 70 (×2), 71; ζ = 1: 24 (×2), 43, 71 (×2), 73.", "Along (ζ, ζ, 0), ζ = 0: as above; ζ = 1/4*: 15, 26, 34, 64, 71, 85; ζ = 1/2: 28, 47, 55, 55, 71, 76; ζ = 3/4*: 34, 37, 43, 67, 71, 72; ζ = 1: 24 (×2), 43, 71 (×2), 73.", "Along (ζ, ζ, ζ), ζ = 0: as above; ζ = 1/8*: 14 (×2), 20, 68 (×2), 79; ζ = 1/4: 28 (×2), 38, 65 (×2), 91; ζ = 3/8*: 40 (×2), 51, 59 (×2), 89; ζ = 1/2: 47 (×2), 55 (×2), 60, 81."]}, "run_times": {"this_calculation": ["The learned potential PET-OMAD, relaxation, and finite-displacement phonons in a supercell (128 atoms, 12 displacements): 14 s on 4 vCPUs (AMD EPYC).", "phonopy, phonon spectrum and thermal properties from given force constants (2 atoms): 1 s on 4 vCPUs (AMD EPYC).", "phonopy, phonon dispersion from given force constants (2 atoms): 2 s on 4 vCPUs (AMD EPYC).", "Together these used 68 vCPU-seconds."]}}